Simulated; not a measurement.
{"property": "adsorption energy", "adsorbate": "MeCHO", "adsorbate_name": "acetaldehyde", "adsorbate_formula": "C2H4O", "surface": "TiN(111), with a full layer of O in the places of the next N, and H on one O in three", "series": ["Adsorption of aldehydes and ketones on TiN(111), with a full layer of O in the places of the next N, and H on one O in three, changing the groups on the carbonyl", "Adsorption of MeCHO on the metals, nitrides and oxides that meet in selective deposition, changing the surface", "Adsorption of MeCHO on TiN(111), changing how the surface is ended"], "definition": "The energy of the slab with one adsorbate, less those of the relaxed clean slab and the free adsorbate, so that a negative one means binding. It has no zero-point, thermal or spin–orbit term.", "method": "Plane-wave PAW DFT, with a dipole correction and Gaussian smearing of 0.2 eV, extrapolated to none. r²SCAN+rVV10 relaxed the slabs at a cutoff of 570 eV with a shifted 2×2 mesh, and their energies are single points with a shifted 3×3 mesh. rev-vdW-DF2 and vdW-DF2 each relaxed the lowest structure and its references again, with no search of its own (so a looser form may be lower in it) and with the slab scaled to its own lattice, at 510 eV (570 for vdW-DF2). The free adsorbate is in a box, at Γ with 0.01 eV of smearing. The DFT code's cutoffs are the middle of a smooth edge, and its single points have its search for lower electronic states. The slab's runs have no spin.", "slab": "The slab was cut from the bulk crystal, with 7 atomic layers, of which 4 are Ti. The lowest 3 are held at the bulk's places. A held layer of O covers its back. Its cell has 48 Ti, 36 N, 24 O and 4 H, and one adsorbate on one side, which is 1.08 per nm².", "search": "The learned potential PET-MAD with D3 and another learned potential proposed poses from 240 starts and 48 further moves. DFT took a few steps in 10 trials, and went on to relax 4. The search was for the whole molecule, and didn't look for its reactions, whose products may lie much lower. Starts were put in contact, so a barrier may lie between the gas and a structure here.", "known_errors": "This sort of face wasn't checked against measurements. On others r²SCAN+rVV10 mostly bound small adsorbates too strongly, with mean errors of 23% for atoms, radicals and CO on bare metals, 31% for other molecules there and 41% on bare conducting compounds. Against the RPA on its own structures, on Cu, Ru, Mo and TiN, r²SCAN+rVV10 bound molecules more strongly by 0.42 eV on average (44%, in 38 cases), and atoms and radicals by 0.45 eV (12%, in 17). rev-vdW-DF2 did so by 21% and 13%. In 70 random cases, two searches that were at least as thorough as this one differed by over 0.05 eV in five (by up to 1.2 eV, or about 50%), and in a sixth only one of them found a minimum with the molecule whole. So a lower structure is missed in a few per cent or more. In 25 cases, 1.3 to 2 times the area moved the energy by 0.02 eV on average (1%), and 0.19 at most. On ten metallic faces two more held layers moved CO's and O's energies by 0.06 eV on average (2%), and by 0.13 at most.", "notes": ["The full, ordered layer is an idealised ending."], "adsorption_energy_eV": {"r²SCAN+rVV10": -0.63, "rev-vdW-DF2": -0.57, "vdW-DF2": -0.54}, "agreement": "The 3 functionals agree on the sign. They span 0.09 eV, or 14% of r²SCAN+rVV10's value.", "log10_of_the_desorption_rate_per_s": {"about": "Only an estimate, which takes the binding energy for the barrier. Its prefactor of 1e16 per second is assumed, and could be off by two or three powers of ten. Each 0.1 eV of error in the energy is about another, and r²SCAN+rVV10 mostly binds too strongly, so the true rate is probably higher, and may lie outside the range. A reaction may come first.", "150 °C": {"r²SCAN+rVV10": 8, "range_over_the_functionals": [8, 10]}, "300 °C": {"r²SCAN+rVV10": 10, "range_over_the_functionals": [10, 11]}}, "in_r²SCAN+rVV10": {"geometry": {"about": "A bond here is a distance within 0.4 Å of the sum of two covalent radii, or 0.3 Å with H.", "binding": "No atom of it is within bonding distance of the surface. It accepts 1 hydrogen bond.", "hydrogen_bonds_ang": [{"surface O–H···O": 1.7}], "height_of_its_lowest_O_over_the_outermost_O_ang": 2.47, "its_most_changed_bonds_free_and_adsorbed_ang": {"C–O": [[1.203, 1.217]], "C–H": [[1.114, 1.106], [1.087, 1.094], [1.093, 1.088], [1.093, 1.095]], "C–C": [[1.495, 1.488]]}, "largest_move_in_the_slab_but_for_H_ang": {"Ti": 0.02}, "shortest_distance_to_its_periodic_images_ang": 7.63}, "parts_of_the_energy_eV": {"straining_the_slab": 0.05, "straining_the_adsorbate": 0.01, "joining_the_two_in_those_shapes": -0.69}, "rVV10's_term_within_the_whole_eV": -0.22, "bader_charges_e": {"net_on_the_adsorbate's_atoms": 0.01, "at_its_closest_bonds_before_and_after": {"surface H (which had bonds to 1 O)": [0.61, 0.65], "adsorbate O (which had bonds to 1 C)": [-1.17, -1.19]}}, "dipole_of_the_free_adsorbate_debye": 2.85, "work_function_clean_and_covered_eV": [3.53, 3.37], "d_band_centre_of_the_clean_site_from_the_fermi_level_eV": {"Ti": 0.75}, "other_relaxed_structures": [{"binding": "Its O is bonded to 1 Ti of the surface; 1 of its C is bonded to 1 Ti of the surface. Within the slab 3 Ti–N bonds opened.", "closest_bonds": ["adsorbate O (which had bonds to 1 C) to surface Ti (which had 3 N and 3 O among its neighbours), 1.85 Å", "adsorbate C (which had bonds to 1 C, 1 H and 1 O) to surface Ti (which had 3 N and 3 O among its neighbours), 2.04 Å"], "energy_from_the_same_zero_eV": -0.58}], "structure": {"about": "In Å, from the slab's nearest atom, with z along the outward normal.", "cell_ang": [[10.347, 0.0, 0.0], [-5.174, 8.961, 0.0], [0.0, 0.0, 31.0]], "adsorbate": ["C -2.69 -1.65 2.12", "C -1.41 -1.34 1.43", "O -0.89 -0.24 1.43", "H -2.53 -2.42 2.87", "H -3.38 -2.07 1.38", "H -3.11 -0.75 2.58", "H -0.91 -2.19 0.92"], "nearest_atoms_of_the_slab": ["H 0.00 0.00 0.00", "O 0.16 -2.95 -1.07", "O -2.42 -1.46 -1.07", "O 0.16 0.03 -0.98", "H -2.44 -4.51 0.00", "H -5.03 0.05 0.00", "O -5.00 -2.95 -1.07", "Ti -1.52 -2.88 -2.11", "O -2.42 -4.45 -0.96", "O -2.42 1.53 -1.08", "O -5.01 0.04 -0.96", "Ti -4.10 -1.52 -2.10", "Ti -1.63 0.04 -2.11", "Ti 1.07 -1.52 -2.09"]}}, "as_the_other_functionals_relaxed_it": {"rev-vdW-DF2": {"lattice_longer_by_percent": 0.1, "distance_from_its_H_to_Ti_ang": 3.18}, "vdW-DF2": {"lattice_longer_by_percent": 2.5, "distance_from_its_H_to_Ti_ang": 3.35}}, "orbital_levels_from_the_vacuum_eV": {"about": "An empty level within 1.2 eV of the vacuum is left out.", "r²SCAN+rVV10": {"free_adsorbate": {"highest_filled": -6.19, "lowest_empty": -1.66}}}, "runs_below": "They are those on the slab with its adsorbate, and any that ran out of memory. The references' had like inputs, and are left out with their warnings. The first steps were stopped after six on purpose, which the DFT code can call a failure.", "run_times": ["relaxations with a learned potential, and not DFT (119 atoms): 35 s on one shared H100.", "search for poses with the learned potential PET-MAD-S 1.6.0 and D3 (119 atoms): 1,522 s on 16 vCPUs (AMD EPYC).", "r²SCAN+rVV10 first steps from several poses in the DFT code, 3 runs (119 atoms): 517 to 1,255 s each on 8 vCPUs (AMD EPYC).", "r²SCAN+rVV10 relaxation, 3 runs (119 atoms): 123 to 648 s each on 8 vCPUs (AMD EPYC).", "run in the DFT code that needed more memory, 2 runs: 444 to 760 s each on 8 vCPUs (AMD EPYC).", "r²SCAN+rVV10 single point (119 atoms): 367 s on 16 vCPUs (AMD EPYC).", "r²SCAN+rVV10 single point, 2 runs (119 atoms): 715 to 736 s each on 8 vCPUs (AMD EPYC).", "rev-vdW-DF2 relaxation (119 atoms): 512 s on 8 vCPUs (AMD EPYC).", "rev-vdW-DF2 single point (119 atoms): 143 s on 8 vCPUs (AMD EPYC).", "vdW-DF2 relaxation (119 atoms): 339 s on 8 vCPUs (Intel Xeon).", "vdW-DF2 single point (119 atoms): 87 s on 16 vCPUs (AMD EPYC)."]}